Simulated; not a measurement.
{"reaction": "[Cu(H₂O)₆]²⁺ + C₆H₆NO₆³⁻ ⇌ [Cu(C₆H₆NO₆)(H₂O)₂]⁻ + 4 H₂O", "what": "Binding of C₆H₆NO₆³⁻, to give Cu(II) with 1 × nitrilotriacetate, at a net charge of −1", "ligand": {"name": "nitrilotriacetate", "as_a_neutral_molecule": "C₆H₉NO₆", "SMILES_without_its_movable_protons,_and_with_its_donors_numbered": "[N:1](CC([O-:4])=[O:5])(CC([O-:6])=[O:7])CC([O-:2])=[O:3]"}, "about": "An equilibrium in water at 25 °C and infinite dilution, of the sort that decides what wet etches, cleans and polishes dissolve and keep in solution. A complex here has one central atom, and is given in its lowest form found, with whatever number of bound waters that has. Ions and ligands are crossed to fill series, so many of these species would really precipitate, polymerise or react further, or form too slowly to be seen, and none of that is considered.", "series": ["Binding of C₆H₆NO₆³⁻, to give M(II) with 1 × nitrilotriacetate, at a net charge of −1", "Binding of L, with a charge of −3, to give Cu(II) with 1 × L, at a net charge of −1", "Binding of C₆H₆NO₆³⁻, to give Cu(II) with n × nitrilotriacetate, at a net charge of +2 − 3n"], "method": {"solvent": "There are two models of the water, both inside a continuum. The fuller one gives each solute 12 explicit outer waters, beyond any that are bound to its centre. The other has no outer waters. The continuum has no hydrogen bonds, and hydrates small or highly charged ions too weakly, so without outer waters a reaction that neutralises charge is often too favourable by many powers of ten.", "structures": "The learned potential OrbMol-v2, with a cheap continuum and corrections from DFT, searched the number of bound waters, the donors, the protons' places, the shape and the conformation. The lowest forms were then relaxed in B3LYP-D4 by PySCF, in C-PCM water with SMD's radii, with def2-SVP on H to F, def2-TZVP on heavier atoms (less the main groups' f functions), and diffuse functions on N, chalcogens and halogens. They were ranked by their free energy in ωB97M-V, the main method, less 8 kJ/mol for each bound water, which is our estimate of its gain from outer waters. The lowest was given outer waters, as were any close second and any likely form with one or two more bound waters, which may last only among outer ones. The lowest of those was then taken, by that method and the potential's vibrations, or by DFT's own where those were in doubt. It's used in every method. The model with no outer waters uses the form from which that cluster was begun, which needn't be its own lowest. Except under its clusters, a species is described below as it is with no outer waters.", "outer_waters": "The learned potential searched about 250 arrangements of the outer waters on that form, and B3LYP-D4 relaxed the whole of the likeliest cluster in which the solute keeps its protons and ligands. Its vibrations are from one-sided differences of DFT's forces, less the potential's estimate of their anharmonic error. A solute X has the chemical potential of X(H₂O)₁₂, less that of (H₂O)₁₂ at a twelfth of the liquid's concentration. One minimum so stands for the liquid's many arrangements. Bound waters may come off as it relaxes, which leaves more than 12 outer ones, and those further ones are subtracted at water's own chemical potential. The solute's conformation isn't searched again among the waters, so it may keep an inner hydrogen bond that they would really open. A free ligand, or an ion with only water's ligands, usually has the mean of two or three independent searches. Any CCSD(T) value with outer waters is ωB97M-V's, plus what CCSD(T) changes in the reaction without them, in which each proton is for this counted as H₃O⁺ less H₂O. There is none if a species has another form among the waters.", "free_energies": "All methods share the terms for nuclear motion: a rigid rotor with B3LYP-D4's unscaled harmonic vibrations, from differences of its forces, with Grimme's free-rotor entropy for modes under about 100 cm⁻¹. Small imaginary wavenumbers, which waters' nearly free turns often give, count as real. The terms include the spin's multiplicity and the symmetry number, which for a complex and its clusters is that of its donors on the nearest ideal polyhedron, halved if it's chiral and its ligand isn't. A linear complex has the whole molecule's, if that is larger. Other forms, conformers and orbital degeneracy aren't counted. Solutes are at 1 mol/L, and water is the pure liquid.", "stand_ins": "So it searched again, with a closed-shell element standing in for the centre, for the forms and outer waters of [Cu(C₆H₆NO₆)(H₂O)₂]⁻. DFT relaxed both results with the real element, and the second was taken if it was clearly lower or a new form.", "energies": "Final energies are single points by PySCF, in the def2-TZVPD basis with density fitting, in SMD's continuum of water at 25 °C, with SMD18's radii for Br and I and at least 2 Å for each metal. Elements past Kr have def2's scalar-relativistic core potentials, and there is no other relativity, no spin–orbit coupling and no counterpoise correction. The second continuum is C-PCM, with 1.2 times the van der Waals radii (1.32 Å for H, and at least 2.4 Å for metals) and no surface tensions. The values in a vacuum are on the same structures. There most ions with two or more negative charges don't bind their last electrons, which only the basis holds in. Open shells are unrestricted. Several fillings of the centre's open shell were tried where its levels lie close.", "water": "With outer waters, a water molecule's chemical potential is the step from (H₂O)₁₂ to (H₂O)₁₃, by the means of about 16 searches of each. Without them, it's that of one molecule in the continuum, at 55.34 mol/L.", "properties": "Charges, spins and Wiberg's bond orders are of ωB97M-V's orbitals in SMD, in intrinsic atomic orbitals that are built on the free atoms' Hartree–Fock orbitals. The frontier levels are that calculation's too, where the lowest empty one is often a diffuse state, and the dipole is about the centre of mass.", "tests": "Of 464 species that were searched again with twice the starts, 13 came out over 14 kJ/mol lower with outer waters, which is 2.5 powers of ten in a constant, and 13 as much higher. The largest fall was 25 kJ/mol. Of 925 searches of outer waters on ions that had several, 1 ended over 25 kJ/mol above their middle one, or the lower of two. Such a stray is left out, but wouldn't be noticed in a complex with a ligand, which nearly always has only one. In 189 reactions with no outer waters, ωB97M-V/def2-QZVPPD was 2.9 kJ/mol from the main method on average (4.2% of their free energies' mean size). In 189 reactions with no outer waters, ωB97M-V by Psi4 was 0.9 kJ/mol from the main method on average (1.3% of their free energies' mean size).", "runs": "The runs below include those on rival forms, whose warnings needn't apply to the forms that are used."}, "results": [{"model": "with 12 outer waters", "equation": "[Cu(H₂O)₆]²⁺ + C₆H₆NO₆³⁻ ⇌ [Cu(C₆H₆NO₆)(H₂O)₂]⁻ + 4 H₂O", "known_error": "Against 553 binding constants that were measured, or follow from measured constants, ωB97M-V's values with 12 outer waters were 2.5 powers of ten off on average (50% of their mean size), with a mean error of +1.8. The other methods' average misses were: PBE0-D3(BJ) 3.3, r²SCAN-D4 2.9, CCSD(T) 2.5 (on 131). Between like-charged cases that differ only in the ion or the ligand, the 2741 changes were off by 67% of their measured mean size, and 92% of the 1754 of a power of ten or more had the right sign. Within one oxidation state, the 2708 changes were off by 67% of their measured mean size, and 92% of the 1736 of a power of ten or more had the right sign. The check of ωB97M-V, whose marks were 2 powers of ten, 50% and 85%, was missed. For the 80 with a ligand that we class, like this one, as binding by three or more donors, the mean error was +6.2, with a standard deviation of 4.0. For the 16 with this case's charges, the mean error was +4.6, with a standard deviation of 1.6. For the 59 with this ion, the mean error was +2.8, with a standard deviation of 2.0. For the 9 with this ligand, the mean error was +6.3, with a standard deviation of 2.3.", "scatter": "Independent searches of one solute's outer waters scatter by about 6 kJ/mol, which here is a standard deviation of about 1.3 in the value.", "log₁₀ K of binding": {"ωB97M-V": 20.4, "PBE0-D3(BJ)": 23.3, "r²SCAN-D4": 23.7}, "agreement": "The 3 methods agree in sign, and span 3.3, or 16% of ωB97M-V's value. They share the structures and the model of the water, whose errors aren't in that spread."}, {"model": "with no outer waters", "equation": "[Cu(H₂O)₆]²⁺ + C₆H₆NO₆³⁻ ⇌ [Cu(C₆H₆NO₆)(H₂O)₂]⁻ + 4 H₂O", "known_error": "Against 553 binding constants that were measured, or follow from measured constants, ωB97M-V's values with no outer waters were 9.3 powers of ten off on average (185% of their mean size), with a mean error of +9.3. The other methods' average misses were: PBE0-D3(BJ) 10.0, r²SCAN-D4 10.1, LC-ωPBE-D3(BJ) 10.4, CCSD(T) 9.1 (on 188). Between like-charged cases that differ only in the ion or the ligand, the 2741 changes were off by 121% of their measured mean size, and 93% of the 1754 of a power of ten or more had the right sign. Within one oxidation state, the 2708 changes were off by 120% of their measured mean size, and 93% of the 1736 of a power of ten or more had the right sign. The check of ωB97M-V, whose marks were 2 powers of ten, 50% and 85%, was missed. For the 80 with a ligand that we class, like this one, as binding by three or more donors, the mean error was +16.8, with a standard deviation of 9.9. For the 16 with this case's charges, the mean error was +13.9, with a standard deviation of 3.7. For the 59 with this ion, the mean error was +9.6, with a standard deviation of 5.4. For the 9 with this ligand, the mean error was +24.1, with a standard deviation of 7.1.", "log₁₀ K of binding": {"ωB97M-V": 34.5, "PBE0-D3(BJ)": 35.8, "r²SCAN-D4": 36.5, "LC-ωPBE-D3(BJ)": 38.3}, "agreement": "The 4 methods agree in sign, and span 3.8, or 11% of ωB97M-V's value. They share the structures and the model of the water, whose errors aren't in that spread.", "in_another_continuum": {"ωB97M-V in C-PCM": 44.5}}], "free_energy's_parts_kJ_per_mol": {"ωB97M-V energy in a vacuum": -2189.2, "ωB97M-V SMD solvation": 2060.0, "B3LYP-D4 nuclear motion, with spin and symmetry": -67.9, "total with no outer waters": -197.1, "ωB97M-V change to the model with outer waters": 80.5, "total with 12 outer waters": -116.6}, "species": [{"species": "[Cu(H₂O)₆]²⁺", "spin": "doublet", "spins_tried": ["doublet"], "ωB97M-V_⟨S²⟩": 0.751, "coordination_number": 6, "shape": "octahedral", "bonds_to_the_centre": [{"donor": "H₂O", "B3LYP-D4_lengths_Å": [2.022, 2.025, 2.027, 2.028, 2.302, 2.309], "ωB97M-V_bond_orders": [0.18, 0.18, 0.18, 0.18, 0.07, 0.07]}], "ωB97M-V_charges_e": {"Cu": 1.49, "H₂O, on average": 0.09}, "ωB97M-V_spin_on_the_centre": 0.81, "most_positive_proton": {"on": "O", "ωB97M-V_charge_e": 0.442, "B3LYP-D4_bond_length_Å": 0.973}, "ωB97M-V_levels_eV": {"highest filled": -11.1, "lowest empty": -1.126}, "ωB97M-V_dipole_D": 3.8, "ωB97M-V_SMD_solvation_energy_kJ_per_mol": -919.8, "B3LYP-D4_zero_point_energy_kJ_per_mol": 385.2, "B3LYP-D4_symmetric_stretch_of_the_bonds_to_the_centre_cm⁻¹": 373, "symmetry_number": 24, "searched": {"relaxations by the learned potential": 264, "constitutions ranked by DFT": 8, "forms that DFT began to relax": 6}, "other_forms": [{"form": "[Cu(H₂O)₅]²⁺", "spin": "doublet", "shape": "square pyramidal", "donors": {"H₂O": 5}, "free_energy_above_it_with_no_outer_waters_kJ_per_mol": {"ωB97M-V": 5.5, "PBE0-D3(BJ)": 2.9, "r²SCAN-D4": 5.8, "LC-ωPBE-D3(BJ)": -0.2}}, {"form": "[Cu(H₂O)₄]²⁺", "spin": "doublet", "shape": "square planar", "donors": {"H₂O": 4}, "free_energy_above_it_with_no_outer_waters_kJ_per_mol": {"ωB97M-V": 33.1, "PBE0-D3(BJ)": 29.0, "r²SCAN-D4": 35.6, "LC-ωPBE-D3(BJ)": 23.6}}], "its_clusters_with_outer_waters": [{"hydrogen_bonds_given_to_the_outer_waters": 12, "hydrogen_bonds_taken_from_them": 5, "ωB97M-V_charge_on_them_e": 0.58, "B3LYP-D4_bonds_to_the_centre_Å": {"H₂O": [2.018, 2.023, 2.03, 2.035, 2.403, 2.435]}, "ωB97M-V_chemical_potential_less_that_with_no_outer_waters_kJ_per_mol": -25.5}, {"hydrogen_bonds_given_to_the_outer_waters": 12, "hydrogen_bonds_taken_from_them": 4, "ωB97M-V_charge_on_them_e": 0.6, "B3LYP-D4_bonds_to_the_centre_Å": {"H₂O": [1.963, 1.994, 2.066, 2.082, 2.33, 2.508]}, "ωB97M-V_chemical_potential_less_that_with_no_outer_waters_kJ_per_mol": -27.8}, {"hydrogen_bonds_given_to_the_outer_waters": 12, "hydrogen_bonds_taken_from_them": 4, "ωB97M-V_charge_on_them_e": 0.62, "B3LYP-D4_bonds_to_the_centre_Å": {"H₂O": [2.004, 2.019, 2.022, 2.033, 2.425, 2.428]}, "ωB97M-V_chemical_potential_less_that_with_no_outer_waters_kJ_per_mol": -25.9}]}, {"species": "C₆H₆NO₆³⁻", "spin": "singlet", "ωB97M-V_most_negative_donor's_charge_e": -0.8, "ωB97M-V_levels_eV": {"highest filled": -8.394, "lowest empty": 1.098}, "ωB97M-V_dipole_D": 8.41, "ωB97M-V_SMD_solvation_energy_kJ_per_mol": -1629.6, "B3LYP-D4_zero_point_energy_kJ_per_mol": 333.8, "symmetry_number": 3, "searched": {"relaxations by the learned potential": 264, "constitutions ranked by DFT": 1, "forms that DFT began to relax": 5}, "its_clusters_with_outer_waters": [{"hydrogen_bonds_given_to_the_outer_waters": 0, "hydrogen_bonds_taken_from_them": 13, "ωB97M-V_charge_on_them_e": -0.99, "ωB97M-V_chemical_potential_less_that_with_no_outer_waters_kJ_per_mol": -47.3}, {"hydrogen_bonds_given_to_the_outer_waters": 0, "hydrogen_bonds_taken_from_them": 12, "ωB97M-V_charge_on_them_e": -0.97, "ωB97M-V_chemical_potential_less_that_with_no_outer_waters_kJ_per_mol": -48.7}, {"hydrogen_bonds_given_to_the_outer_waters": 0, "hydrogen_bonds_taken_from_them": 12, "ωB97M-V_charge_on_them_e": -0.95, "ωB97M-V_chemical_potential_less_that_with_no_outer_waters_kJ_per_mol": -50.7}]}, {"species": "[Cu(C₆H₆NO₆)(H₂O)₂]⁻", "spin": "doublet", "spins_tried": ["doublet"], "ωB97M-V_⟨S²⟩": 0.752, "coordination_number": 6, "shape": "octahedral", "opposite_each_other": ["H₂O and amine N of C₆H₆NO₆", "H₂O and carboxyl O of C₆H₆NO₆", "carboxyl O of C₆H₆NO₆ and carboxyl O of C₆H₆NO₆"], "bonds_to_the_centre": [{"donor": "carboxyl O of C₆H₆NO₆", "B3LYP-D4_lengths_Å": [1.982, 1.985, 2.265], "ωB97M-V_bond_orders": [0.21, 0.2, 0.08]}, {"donor": "amine N of C₆H₆NO₆", "B3LYP-D4_lengths_Å": [2.046], "ωB97M-V_bond_orders": [0.22]}, {"donor": "H₂O", "B3LYP-D4_lengths_Å": [2.053, 2.566], "ωB97M-V_bond_orders": [0.15, 0.05]}], "ωB97M-V_charges_e": {"Cu": 1.38, "C₆H₆NO₆": -2.5, "H₂O, on average": 0.06}, "ωB97M-V_spin_on_the_centre": 0.73, "most_positive_proton": {"on": "O", "ωB97M-V_charge_e": 0.438, "B3LYP-D4_bond_length_Å": 0.972}, "ωB97M-V_levels_eV": {"highest filled": -9.424, "lowest empty": -0.147}, "ωB97M-V_dipole_D": 12.2, "ωB97M-V_SMD_solvation_energy_kJ_per_mol": -366.2, "B3LYP-D4_zero_point_energy_kJ_per_mol": 469.5, "symmetry_number": 1, "searched": {"relaxations by the learned potential": 616, "constitutions ranked by DFT": 64, "forms that DFT began to relax": 18}, "other_forms": [{"form": "[Cu(C₆H₆NO₆)(H₂O)]⁻", "spin": "doublet", "shape": "trigonal bipyramidal", "donors": {"amine N of C₆H₆NO₆": 1, "carboxyl O of C₆H₆NO₆": 3, "H₂O": 1}, "free_energy_above_it_with_no_outer_waters_kJ_per_mol": {"ωB97M-V": -6.6, "PBE0-D3(BJ)": -9.3, "r²SCAN-D4": -8.3, "LC-ωPBE-D3(BJ)": -11.5}}, {"form": "[Cu(C₆H₆NO₆)(H₂O)₂]⁻", "spin": "doublet", "shape": "square pyramidal", "donors": {"amine N of C₆H₆NO₆": 1, "carboxyl O of C₆H₆NO₆": 2, "H₂O": 2}, "free_energy_above_it_with_no_outer_waters_kJ_per_mol": {"ωB97M-V": 16.9, "PBE0-D3(BJ)": 12.5, "r²SCAN-D4": 10.3, "LC-ωPBE-D3(BJ)": 15.0}}], "B3LYP-D4_harmonic_wavenumbers_cm⁻¹": "20i 42 45 57 62 73 78 97 103 112 120 144 161 189 201 220 230 265 276 289 331 354 359 387 404 476 492 524 559 579 603 627 637 730 737 748 914 919 946 955 978 990 1016 1124 1136 1237 1280 1318 1324 1343 1359 1379 1394 1411 1422 1436 1461 1578 1579 1602 1631 1642 3067 3071 3076 3126 3133 3137 3743 3772 3817 3852", "B3LYP-D4_atoms_Å": "Cu 0.000 0.000 0.000; N -0.545 -1.909 0.496; C -1.690 -2.186 -0.398; C -1.502 -1.503 -1.758; O -0.715 -0.485 -1.784; O -2.132 -1.919 -2.741; C 0.600 -2.808 0.206; C 1.993 -2.150 0.197; O 2.065 -0.925 -0.109; O 2.967 -2.904 0.426; C -0.875 -1.848 1.937; C -0.152 -0.711 2.667; O 0.270 0.266 1.948; O -0.056 -0.757 3.903; H -1.851 -3.266 -0.530; H -2.602 -1.759 0.043; H 0.594 -3.657 0.905; H 0.473 -3.217 -0.807; H -0.667 -2.806 2.435; H -1.949 -1.640 2.049; O -2.343 0.938 0.463; O 0.559 1.904 -0.529; H -2.709 1.287 -0.364; H 1.404 2.172 -0.130; H -2.216 1.722 1.018; H 0.684 2.006 -1.487", "forms_compared_with_outer_waters": {"about": "Each is from its own search, and as DFT left it. Their free energies are by ωB97M-V and the learned potential's vibrations, and are unsure by about 10 kJ/mol. ", "forms": [{"form": "[Cu(C₆H₆NO₆)(H₂O)₂]⁻", "spin": "doublet", "shape": "octahedral", "donors": {"amine N of C₆H₆NO₆": 1, "carboxyl O of C₆H₆NO₆": 3, "H₂O": 2}, "free_energy_kJ_per_mol": 0}, {"form": "[Cu(C₆H₆NO₆)(H₂O)]⁻", "spin": "doublet", "shape": "trigonal bipyramidal", "donors": {"amine N of C₆H₆NO₆": 1, "carboxyl O of C₆H₆NO₆": 3, "H₂O": 1}, "free_energy_kJ_per_mol": 14}]}, "its_clusters_with_outer_waters": [{"hydrogen_bonds_given_to_the_outer_waters": 4, "hydrogen_bonds_taken_from_them": 9, "ωB97M-V_charge_on_them_e": -0.25, "B3LYP-D4_bonds_to_the_centre_Å": {"carboxyl O of C₆H₆NO₆": [1.995, 2.004, 2.49], "amine N of C₆H₆NO₆": [2.05], "H₂O": [1.994, 2.413]}, "ωB97M-V_chemical_potential_less_that_with_no_outer_waters_kJ_per_mol": -30.9}], "the_first_cluster's_B3LYP-D4_atoms_Å": "Cu 0.000 0.000 0.000; N -0.412 -1.969 0.393; C -1.538 -2.301 -0.504; C -1.449 -1.512 -1.811; O -0.692 -0.477 -1.809; O -2.138 -1.867 -2.783; C 0.790 -2.788 0.080; C 2.097 -2.044 0.391; O 2.279 -0.969 -0.259; O 2.889 -2.521 1.236; C -0.736 -2.008 1.835; C 0.097 -0.989 2.607; O 0.494 0.031 1.942; O 0.327 -1.165 3.817; H -1.594 -3.380 -0.710; H -2.480 -1.999 -0.024; H 0.738 -3.741 0.625; H 0.797 -2.996 -0.998; H -0.601 -3.015 2.253; H -1.786 -1.715 1.974; O -2.190 0.824 0.590; O 0.485 1.882 -0.446; H -2.455 1.275 -0.245; H 1.352 2.248 -0.128; H -1.966 1.558 1.206; H 0.412 2.032 -1.425; O -3.396 0.355 -3.829; H -2.959 0.664 -4.636; H -2.899 -0.457 -3.566; O 4.289 0.699 0.503; H 3.599 0.079 0.155; H 4.441 0.345 1.410; O 2.497 1.375 -4.084; H 3.164 1.898 -3.613; H 2.547 0.471 -3.679; O -0.015 1.897 -3.094; H 0.872 1.773 -3.512; H -0.340 0.987 -2.925; O 1.961 -3.599 3.650; H 1.358 -2.879 3.912; H 2.279 -3.311 2.767; O 1.207 2.439 2.920; H 0.967 1.530 2.615; H 1.792 2.762 2.201; O 2.474 0.425 4.614; H 2.241 1.275 4.192; H 1.694 -0.142 4.412; O -1.492 2.930 2.329; H -1.600 3.766 1.851; H -0.529 2.878 2.533; O -2.809 2.148 -1.794; H -1.935 2.478 -2.058; H -3.042 1.512 -2.513; O 2.746 2.861 0.625; H 3.405 2.109 0.589; H 3.180 3.632 0.230; O 4.335 -0.739 2.882; H 3.680 -0.337 3.501; H 3.825 -1.389 2.350; O 2.412 -1.117 -2.992; H 2.313 -1.068 -2.011; H 3.217 -1.637 -3.134"}], "run_times": ["a search by a learned potential (OrbMol-v2, with a cheap continuum), with single points by B3LYP-D4 in C-PCM water in PySCF, 2 runs (3 to 19 atoms): 18 to 197 s each on 8 vCPUs (AMD EPYC).", "relaxation of the likeliest forms by B3LYP-D4 in C-PCM water, in PySCF, 2 runs (19 atoms): 450 to 597 s each on 8 vCPUs (AMD EPYC).", "a search by a learned potential (OrbMol-v2, with a cheap continuum), with single points and forces by B3LYP-D4 in C-PCM water in PySCF (19 atoms): 230 s on 8 vCPUs (AMD EPYC).", "relaxation of the likeliest forms by B3LYP-D4 in C-PCM water, in PySCF (3 atoms): 17 s on 4 vCPUs (AMD EPYC).", "vibrations by B3LYP-D4 in C-PCM water, in PySCF (3 atoms): 5 s on 4 vCPUs (AMD EPYC).", "def2-TZVPD single points in PySCF, in four functionals in SMD water, and in ωB97M-V also in C-PCM and a vacuum, 9 runs (3 to 19 atoms): 11 to 880 s each on 4 vCPUs (AMD EPYC).", "vibrations by B3LYP-D4 in C-PCM water, in PySCF, 5 runs (13 to 23 atoms): 98 to 1,241 s each on 16 vCPUs (AMD EPYC, Intel Xeon).", "a search of outer waters by a learned potential (OrbMol-v2, with a cheap continuum), 8 runs (55 to 62 atoms): 794 to 1,662 s each on 32 vCPUs (AMD EPYC, Intel Xeon).", "relaxation with outer waters by B3LYP-D4 in C-PCM water, in PySCF, 6 runs (55 atoms): 956 to 1,263 s each on 16 vCPUs (AMD EPYC, Intel Xeon).", "vibrations with outer waters by B3LYP-D4 in C-PCM water, in PySCF, 21 runs (55 to 62 atoms): 1,742 to 6,640 s each on 32 vCPUs (AMD EPYC, Intel Xeon).", "def2-TZVPD single points in PySCF, in three functionals in SMD water, 3 runs (55 atoms): 1,244 to 1,498 s each on 16 vCPUs (AMD EPYC).", "a search by a learned potential (OrbMol-v2, with a cheap continuum), with single points by B3LYP-D4 in C-PCM water in PySCF (19 atoms): 186 s on 16 vCPUs (AMD EPYC).", "def2-TZVPD single points in PySCF, in three functionals in SMD water, 5 runs (55 to 62 atoms): 986 to 2,296 s each on 32 vCPUs (AMD EPYC, Intel Xeon).", "a search by a learned potential (OrbMol-v2, with a cheap continuum), with single points and forces by B3LYP-D4 in C-PCM water in PySCF (35 atoms): 1,706 s on 16 vCPUs (AMD EPYC).", "relaxation of the likeliest forms by B3LYP-D4 in C-PCM water, in PySCF, 2 runs (32 atoms): 1,468 to 3,152 s each on 16 vCPUs (AMD EPYC).", "a search by a learned potential (OrbMol-v2, with a cheap continuum and a closed-shell stand-in for the centre), with single points and forces by B3LYP-D4 in C-PCM water in PySCF (35 atoms): 2,554 s on 16 vCPUs (AMD EPYC).", "def2-TZVPD single points in PySCF, in four functionals in SMD water, and in ωB97M-V also in C-PCM and a vacuum, 5 runs (23 to 29 atoms): 803 to 2,008 s each on 8 vCPUs (AMD EPYC).", "vibrations by B3LYP-D4 in C-PCM water, in PySCF, 2 runs (26 atoms): 948 to 982 s each on 32 vCPUs (AMD EPYC).", "relaxation with outer waters by B3LYP-D4 in C-PCM water, in PySCF, 4 runs (59 to 62 atoms): 1,246 to 2,452 s each on 32 vCPUs (AMD EPYC).", "a search of outer waters by a learned potential (OrbMol-v2, with a cheap continuum), with a closed-shell stand-in for the centre, 2 runs (59 to 62 atoms): 1,010 to 2,345 s each on 32 vCPUs (AMD EPYC, Intel Xeon)."]}